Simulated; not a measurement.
{"formula": "Ca2YFe3Sn2O12", "space_group": "P1", "property": "relaxed structure and formation energy", "method": {"name": "r²SCAN+U (U = 2.5 eV on Fe)", "program": "dft", "known_error": "On oxides and halides with a U in our tests, it missed measured formation enthalpies by 0.03 eV per atom and volumes by 1% on average. Its competing phases and elements may have used any of our builds. Put on one zero, their energies agreed within 0.13 meV per atom in nine of ten, but about one magnetic run in fifty ended in another state."}, "notes": ["A learned potential took the relaxation's first steps, and DFT finished it. No distortion of lower symmetry was looked for, except any that an order of spins or orbitals brings, so the crystal may be unstable against one.", "The values with spin–orbit coupling rest on a further run, with no atom moved and the spins started along c. All the others leave it out.", "The hull is built from a list of measured and predicted phases of these elements, in the same method. Most of those were relaxed by a learned potential and then loosely by DFT, which in a few left the potential's cell as it was.", "The energies of the metals with a U, and of O₂, F₂ and Cl₂, each have a shift that is fitted to measured formation enthalpies.", "A label such as Ca1 counts that element's sites, in the structure's order.", "Our list of phases has no other structure of this formula, so none was compared.", "The relaxed crystal is itself among the listed phases, one from the Materials Project.", "In our tests on oxides, the gap in r²SCAN with a U missed measured ones by 0.5 eV on average, and was about as often too wide as too narrow.", "r²SCAN+U can choose the wrong magnetic order, or give one to a crystal that really has none."], "values": {"formation_energy_eV_per_atom": -2.44, "energy_above_hull_meV_per_atom": 0, "band_gap_eV": 3.0, "gap_is_direct": true, "least_direct_gap_eV": 3.0, "density_g_per_cm3": 5.03, "volume_Å3_per_atom": 12.64, "magnetic_order": "ferrimagnetic", "kind_of_order_is_decided_in_this_method": true, "net_moment_μB_per_formula_unit": 0.0, "formation_energy_with_spin_orbit_eV_per_atom": -2.437, "band_gap_with_spin_orbit_eV": 2.99, "dimensions_of_bonding": 3, "is_polar": true, "nearest_neighbours_Å": {"Fe–O": 1.86, "Sn–O": 1.93, "Y–O": 2.31, "Ca–O": 2.35}, "neighbours": {"Ca1, Ca2, Ca3, Ca4, Ca5, Ca6, Ca7 and Ca8": "8 O at 2.35 to 2.65 Å", "Y1, Y2, Y3 and Y4": "8 O at 2.31 to 2.54 Å", "Fe1, Fe2, Fe3, Fe4, Fe6, Fe7, Fe8, Fe9, Fe10, Fe11 and Fe12": "4 O at 1.86 to 1.90 Å [FeO₄ tetrahedron, angles 94 to 119°]", "Fe5": "6 O at 2.02 to 2.05 Å [FeO₆ octahedron, angles 83 to 97°]", "Sn1": "4 O (1 at 1.93 and 3 at 1.95 Å) [SnO₄ tetrahedron, angles 97 to 117°]", "Sn2, Sn3, Sn4, Sn5, Sn6, Sn7 and Sn8": "6 O at 2.04 to 2.09 Å [SnO₆ octahedron, angles 82 to 98°]", "O1, O13 and O18": "2 Sn at 1.95 to 2.08 Å (125 to 127° apart) and 2 Ca at 2.44 to 2.53 Å", "O2, O7, O8, O9, O10, O11, O23, O27, O30, O34, O40, O44, O46, O47 and O48": "1 Fe at 1.86 to 2.05 Å, 1 Sn at 1.93 to 2.06 Å (Fe–O–Sn 127 to 131°) and 2 Ca at 2.35 to 2.56 Å", "O3, O4, O5, O12, O14, O15, O19, O20, O21, O22, O25, O26, O29, O31, O32, O35, O36, O37, O38, O39, O41, O42, O43 and O45": "1 Fe at 1.87 to 1.90 Å, 1 Sn at 2.06 to 2.09 Å (Fe–O–Sn 122 to 131°), 1 Y at 2.33 to 2.53 Å and 1 Ca at 2.39 to 2.65 Å", "O6, O16, O17 and O28": "2 Fe at 1.86 to 2.04 Å (126 to 131° apart), 1 Y at 2.31 to 2.42 Å and 1 Ca at 2.45 to 2.61 Å", "O24": "2 Fe at 1.87 and 2.03 Å (124° apart) and 2 Y at 2.36 and 2.45 Å", "O33": "1 Fe at 1.90 Å, 1 Sn at 2.09 Å (Fe–O–Sn 125°) and 2 Y at 2.39 and 2.54 Å"}, "shortest_distances_of_other_pairs_Å": {"Ca–Fe": 3.09, "Y–Fe": 3.13, "Ca–Sn": 3.2, "Fe–Fe": 3.45, "Fe–Sn": 3.46, "Y–Sn": 3.51, "Sn–Sn": 3.57, "Ca–Y": 3.79, "Ca–Ca": 3.8, "Y–Y": 3.86}, "lowest_mixture_of_other_formulas": [{"formula": "CaSnO3", "space_group": "Pnma", "share_of_atoms": 0.5, "formation_energy_eV_per_atom": -2.589, "structure_is_from": "the Materials Project"}, {"formula": "Y3Fe5O12", "space_group": "Ia-3d", "share_of_atoms": 0.333, "formation_energy_eV_per_atom": -2.583, "structure_is_from": "the Materials Project"}, {"formula": "Fe2O3", "space_group": "R-3c", "share_of_atoms": 0.167, "formation_energy_eV_per_atom": -1.703, "structure_is_from": "the Materials Project"}], "energy_above_that_mixture_meV_per_atom": -1}, "measured": ["Measured on YCa2Fe3Sn2O12 (garnet, Ia-3d): saturation moment per atom 0.0125 μB (saturation moment per formula unit at 0 K)."], "structure": {"cell": {"a": 10.925, "b": 10.957, "c": 10.96, "alpha": 109.55, "beta": 109.46, "gamma": 109.29}, "sites": [["Ca", "1a", 0, 0, 0], ["Ca", "1a", -0.002, 0.8758, 0.6189], ["Ca", "1a", 0.1211, 0.5065, 0.8696], ["Ca", "1a", 0.2463, 0.7541, 0.4966], ["Ca", "1a", 0.2483, 0.3784, 0.3708], ["Ca", "1a", 0.5038, 0.5094, 0.9942], ["Ca", "1a", 0.6241, 0.2567, 0.1229], ["Ca", "1a", 0.7496, 0.3835, 0.8741], ["Y", "1a", 0.1294, 0.0085, 0.3712], ["Y", "1a", 0.4947, 0.8836, 0.1221], ["Y", "1a", 0.6224, 0.7537, 0.621], ["Y", "1a", 0.742, 0.2578, 0.4937], ["Fe", "1a", -0.0011, 0.5065, 0.4953], ["Fe", "1a", 0.1224, 0.257, 0.6206], ["Fe", "1a", 0.1239, 0.7579, 0.1207], ["Fe", "1a", 0.2485, 0.8841, 0.8733], ["Fe", "1a", 0.3754, 0.1289, 0.2509], ["Fe", "1a", 0.4952, 0.0026, 0.4915], ["Fe", "1a", 0.4969, 0.3765, 0.6172], ["Fe", "1a", 0.6221, 0.0047, 0.873], ["Fe", "1a", 0.6236, 0.5002, 0.3716], ["Fe", "1a", 0.7476, 0.7568, 0.9975], ["Fe", "1a", 0.7509, 0.8831, 0.3738], ["Fe", "1a", 0.9975, 0.3804, 0.1207], ["Sn", "1a", 0.2502, 0.2569, 0.001], ["Sn", "1a", 0.3734, 0.629, 0.7461], ["Sn", "1a", 0.3751, 0.6358, 0.2499], ["Sn", "1a", 0.3763, 0.1299, 0.7431], ["Sn", "1a", 0.8686, 0.1291, 0.7426], ["Sn", "1a", 0.8724, 0.6313, 0.2463], ["Sn", "1a", 0.8728, 0.1295, 0.2448], ["Sn", "1a", 0.8726, 0.6308, 0.7481], ["O", "1a", 0.049, 0.1004, 0.8376], ["O", "1a", 0.0513, 0.8339, 0.8296], ["O", "1a", 0.0765, 0.2052, 0.4226], ["O", "1a", 0.0772, 0.7586, 0.272], ["O", "1a", 0.1719, 0.1081, 0.6215], ["O", "1a", 0.1744, 0.9546, 0.1733], ["O", "1a", 0.1938, 0.5469, 0.5429], ["O", "1a", 0.194, 0.5337, 0.2683], ["O", "1a", 0.2526, 0.2128, 0.1577], ["O", "1a", 0.2544, 0.9299, 0.7241], ["O", "1a", 0.2755, 0.4506, 0.7704], ["O", "1a", 0.2836, 0.7219, 0.1277], ["O", "1a", 0.2948, 0.4587, 0.0422], ["O", "1a", 0.2972, 0.7337, 0.8735], ["O", "1a", 0.3423, 0.0063, 0.5334], ["O", "1a", 0.3468, 0.2206, 0.4263], ["O", "1a", 0.3936, 0.0297, 0.071], ["O", "1a", 0.4053, 0.2546, 0.9519], ["O", "1a", 0.4621, 0.5371, 0.6249], ["O", "1a", 0.4618, 0.8116, 0.4588], ["O", "1a", 0.4749, 0.5536, 0.3709], ["O", "1a", 0.475, 0.8072, 0.7209], ["O", "1a", 0.496, 0.3345, 0.7696], ["O", "1a", 0.4992, 0.0472, 0.3417], ["O", "1a", 0.553, 0.72, 0.9565], ["O", "1a", 0.5528, 0.7372, 0.2233], ["O", "1a", 0.5792, 0.1538, 0.866], ["O", "1a", 0.5786, 0.3071, 0.334], ["O", "1a", 0.6632, 0.0422, 0.0676], ["O", "1a", 0.6682, 0.5115, 0.224], ["O", "1a", 0.6914, 0.1557, 0.6406], ["O", "1a", 0.6942, 0.4209, 0.6579], ["O", "1a", 0.7455, 0.0339, 0.327], ["O", "1a", 0.7521, 0.6079, 0.0421], ["O", "1a", 0.7687, 0.0015, 0.8195], ["O", "1a", 0.7699, 0.6551, 0.5692], ["O", "1a", 0.7833, 0.7513, 0.8392], ["O", "1a", 0.7856, 0.9207, 0.5662], ["O", "1a", 0.8474, 0.307, 0.3488], ["O", "1a", 0.8494, 0.4276, 0.127], ["O", "1a", 0.903, 0.8418, 0.3684], ["O", "1a", 0.9025, 0.9501, 0.1542], ["O", "1a", 0.9492, 0.5038, 0.6438], ["O", "1a", 0.957, 0.3311, 0.9242], ["O", "1a", 0.9622, 0.248, 0.6547], ["O", "1a", 0.9705, 0.607, 0.9266], ["O", "1a", 0.9909, 0.2252, 0.161], ["O", "1a", 0.9934, 0.6558, 0.4509]], "relaxed_in": "r²SCAN+U (U = 2.5 eV on Fe)", "before_relaxation": {"source": "a calculated one from the Materials Project", "space_group": "P1", "cell": {"a": 11.058, "b": 11.089, "c": 11.089, "alpha": 109.57, "beta": 109.44, "gamma": 109.26}, "sites": [["Ca", "1a", 0, 0, 0], ["Ca", "1a", 0.0001, 0.875, 0.6196], ["Ca", "1a", 0.1226, 0.5048, 0.8702], ["Ca", "1a", 0.2481, 0.7525, 0.4955], ["Ca", "1a", 0.2506, 0.3775, 0.3711], ["Ca", "1a", 0.5055, 0.5088, 0.9942], ["Ca", "1a", 0.6259, 0.2558, 0.1239], ["Ca", "1a", 0.7509, 0.3824, 0.8738], ["Y", "1a", 0.1309, 0.007, 0.3719], ["Y", "1a", 0.4963, 0.8825, 0.1219], ["Y", "1a", 0.6251, 0.7534, 0.6215], ["Y", "1a", 0.7422, 0.2576, 0.493], ["Fe", "1a", 0.0009, 0.5057, 0.4959], ["Fe", "1a", 0.1243, 0.2559, 0.6214], ["Fe", "1a", 0.1264, 0.7568, 0.121], ["Fe", "1a", 0.2504, 0.8827, 0.8736], ["Fe", "1a", 0.3752, 0.1262, 0.2505], ["Fe", "1a", 0.4971, 0.0026, 0.492], ["Fe", "1a", 0.499, 0.376, 0.6173], ["Fe", "1a", 0.6234, 0.0037, 0.8731], ["Fe", "1a", 0.6252, 0.499, 0.3717], ["Fe", "1a", 0.7497, 0.7561, 0.998], ["Fe", "1a", 0.752, 0.8816, 0.3736], ["Fe", "1a", 0.9999, 0.38, 0.1219], ["Sn", "1a", 0.2521, 0.2549, 0.0016], ["Sn", "1a", 0.3751, 0.628, 0.7459], ["Sn", "1a", 0.377, 0.6349, 0.25], ["Sn", "1a", 0.3778, 0.1285, 0.7428], ["Sn", "1a", 0.8704, 0.1287, 0.7432], ["Sn", "1a", 0.8741, 0.63, 0.2463], ["Sn", "1a", 0.8748, 0.1285, 0.2456], ["Sn", "1a", 0.8752, 0.6303, 0.7486], ["O", "1a", 0.0505, 0.098, 0.8385], ["O", "1a", 0.0539, 0.8332, 0.8298], ["O", "1a", 0.0787, 0.2034, 0.4235], ["O", "1a", 0.079, 0.7585, 0.2719], ["O", "1a", 0.1725, 0.1057, 0.6209], ["O", "1a", 0.1765, 0.9536, 0.175], ["O", "1a", 0.1954, 0.5464, 0.5425], ["O", "1a", 0.1964, 0.5333, 0.2699], ["O", "1a", 0.253, 0.2104, 0.158], ["O", "1a", 0.2556, 0.9283, 0.724], ["O", "1a", 0.2768, 0.4495, 0.7703], ["O", "1a", 0.2857, 0.7208, 0.127], ["O", "1a", 0.2957, 0.4565, 0.0416], ["O", "1a", 0.2998, 0.7331, 0.875], ["O", "1a", 0.3433, 0.0047, 0.5325], ["O", "1a", 0.3483, 0.2198, 0.4261], ["O", "1a", 0.3951, 0.0278, 0.0718], ["O", "1a", 0.408, 0.2553, 0.9527], ["O", "1a", 0.4641, 0.5363, 0.6241], ["O", "1a", 0.4637, 0.8117, 0.4586], ["O", "1a", 0.4781, 0.5542, 0.3725], ["O", "1a", 0.4777, 0.8064, 0.7203], ["O", "1a", 0.4973, 0.3335, 0.769], ["O", "1a", 0.5011, 0.0473, 0.3422], ["O", "1a", 0.5553, 0.719, 0.9568], ["O", "1a", 0.5545, 0.7354, 0.222], ["O", "1a", 0.5812, 0.1534, 0.867], ["O", "1a", 0.5825, 0.3058, 0.3337], ["O", "1a", 0.6644, 0.0411, 0.0676], ["O", "1a", 0.6699, 0.5091, 0.2239], ["O", "1a", 0.6933, 0.1554, 0.6402], ["O", "1a", 0.696, 0.4199, 0.6583], ["O", "1a", 0.7461, 0.0324, 0.3272], ["O", "1a", 0.753, 0.6068, 0.0417], ["O", "1a", 0.7707, 0.0007, 0.8206], ["O", "1a", 0.7718, 0.6545, 0.5692], ["O", "1a", 0.7858, 0.7516, 0.8399], ["O", "1a", 0.7873, 0.9195, 0.5664], ["O", "1a", 0.8497, 0.3065, 0.35], ["O", "1a", 0.8512, 0.4265, 0.1258], ["O", "1a", 0.9045, 0.8408, 0.3692], ["O", "1a", 0.9049, 0.9491, 0.1542], ["O", "1a", 0.9508, 0.5018, 0.6439], ["O", "1a", 0.9579, 0.3309, 0.9252], ["O", "1a", 0.9657, 0.2486, 0.657], ["O", "1a", 0.9728, 0.606, 0.9272], ["O", "1a", 0.9939, 0.2255, 0.1627], ["O", "1a", 0.9964, 0.6549, 0.4513]]}}, "notes_on_the_results": {"notes": ["Through its 8 O, each Ca shares edges with 2 to 3 Ca, 1 to 2 Y, 1 to 3 Fe and 3 to 5 Sn, and corners with 3 to 4 Fe and 0 to 1 Sn. Through its 8 O, Y1 shares edges with 4 Ca, 3 Fe and 3 Sn, and corners with 4 Fe. Through their 8 O, Y2 and Y4 each share edges with 3 Ca, 1 Y, 3 Fe and 3 Sn, and corners with 4 Fe. Through its 8 O, Y3 shares edges with 4 Ca, 2 Fe and 4 Sn, and corners with 4 Fe. Through its 4 to 6 O, each Fe shares edges with 1 to 3 Ca and 0 to 3 Y, and corners with 0 to 4 Ca, 0 to 3 Y, 0 to 5 Fe (Fe–O–Fe 124 to 131°) and 1 to 4 Sn. Through its 4 to 6 O, each Sn shares edges with 2 to 5 Ca and 0 to 3 Y, and corners with 0 to 4 Ca, 1 to 6 Fe and 0 to 3 Sn (Sn–O–Sn 125 to 127°).", "The formation energy is relative to fcc Ca, hcp Y (ferromagnetic in r²SCAN, unlike the real metal; the moments lower that metal by about 40 meV per Y atom), Fe's fitted energy, grey Sn and O₂'s fitted energy.", "Occupations of the d shells' natural orbitals, out of 1 for each spin, with U = 2.5 eV on Fe: Fe1, majority 1.00 × 2, 0.99 × 3 and minority 0.22 × 2, 0.20, 0.13, 0.11; Fe2, majority 1.00 × 2, 0.99 × 3 and minority 0.22 × 2, 0.20, 0.13, 0.10; Fe3, majority 1.00 × 2, 0.99 × 3 and minority 0.23, 0.22, 0.19, 0.14, 0.11; Fe4, majority 1.00 × 2, 0.99 × 3 and minority 0.23, 0.22, 0.20, 0.14, 0.11. Other sites are left out.", "The band gap is direct, at the zone-boundary point k = (0.5, 0, −0.5). Both edges of the gap belong to the spin of the negative moments. The conduction bands are as low at Γ, to within 0.01 eV. Here k is in the reciprocal axes of the conventional cell."]}, "run_times": {"relaxation_and_ground_state": ["The learned potential PET-OMat, first guess at the structure, which DFT may not use (80 atoms): 19 s on 4 vCPUs (AMD EPYC).", "r²SCAN+U single point, 60 runs: from 27 s (80 atoms, 8 k-points, spin-polarised, light settings) to 17 min (160 atoms, 24 k-points, spin-polarised) on 16 vCPUs, summing to 2.1 h.", "r²SCAN+U relaxation, 3 runs (spin-polarised, 5 steps): from 3.9 min (80 atoms, 18 k-points) to 12 min (160 atoms, 8 k-points) on 16 vCPUs (Intel Xeon), summing to 20 min.", "r²SCAN+U single point with band energies, 3 runs (80 atoms, spin-polarised): from 2.3 min (8 k-points, bands at 13 k-points) to 7.8 min (48 k-points, bands at 36 k-points) on 16 vCPUs, summing to 14 min.", "r²SCAN+U+SOC single point with band energies (80 atoms, 8 k-points, bands at 13 k-points): 7.2 min on 16 vCPUs (Intel Xeon).", "Together these used 44 vCPU-hours."]}}